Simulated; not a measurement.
{"formula": "Ba2Ir3CuSb4", "space_group": "P-4m2", "property": "plasma frequency and Fermi velocity", "method": {"name": "r²SCAN", "program": "The DFT code and BoltzTraP2 26.3.1", "known_error": "In our tests on 28 metals, its plasma frequencies missed the measured ones by 13% in the median and were mostly too high, most of all in the magnets Fe and FeSn, at 1.7 and 2.6 times the measured."}, "notes": ["BoltzTraP2 interpolated the bands from 228 irreducible k-points. The sums over the Fermi surface are at 300 K, without spin–orbit coupling. The plasma frequency is Drude's, unscreened. All electrons are taken to have one mean free path λ, which isn't calculated. Correlations that make electrons heavier are left out."], "structure": {"cell": {"a": 4.731, "c": 10.419}, "sites": [["Ba", "2g", 0, 0.5, 0.2463], ["Ir", "1a", 0, 0, 0], ["Ir", "2g", 0, 0.5, 0.6167], ["Cu", "1b", 0.5, 0.5, 0], ["Sb", "1c", 0.5, 0.5, 0.5], ["Sb", "1d", 0, 0, 0.5], ["Sb", "2g", 0, 0.5, 0.875]], "relaxed_in": "r²SCAN", "starting_structure": "a calculated one from the Alexandria database"}, "values": {"plasma_frequency_eV": 3.94, "rms_fermi_velocity_1e5_m_per_s": 5.29, "resistivity_times_mean_free_path_1e-16_ohm_m2": 17.3, "lowest_plasma_frequency_eV": 2.78, "highest_plasma_frequency_eV": 4.4, "resistivity_times_mean_free_path_along_best_axis_1e-16_ohm_m2": 13.7, "resistivity_times_mean_free_path_along_worst_axis_1e-16_ohm_m2": 36.4}, "ground_state": {"method": "r²SCAN", "program": "dft", "energy_above_hull_meV_per_atom": 63, "magnetic_order": "none"}, "notes_on_the_results": {"notes": ["The plasma frequency is 4.40 eV in the ab plane and 2.78 along c, with a root mean square of 3.94. On their own k-mesh, these sums have 0.49 states per eV and atom at the Fermi level.", "The resistivity times λ is 13.7 × 10⁻¹⁶ Ω m² in the ab plane and 36.4 along c, with a harmonic mean of 17.3."]}, "run_times": {"this_property": ["r²SCAN single point with band energies (10 atoms, 196 k-points, bands at 40 k-points): 30 s on 4 vCPUs (AMD EPYC).", "r²SCAN single point with band energies, 4 runs (10 atoms, 196 k-points): from 18 s (bands at 105 k-points) to 52 s (bands at 320 k-points) on 16 vCPUs (AMD EPYC), summing to 2.3 min.", "BoltzTraP2, band interpolation and Boltzmann transport, 3 runs (10 atoms, 7 bands): from 4 s (40 irreducible k-points) to 7 s (228 irreducible k-points) on 4 vCPUs (AMD EPYC), summing to 16 s.", "Together these used 40 vCPU-minutes."]}}